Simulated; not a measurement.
{"material": "amorphous Al₃₇In₃₅Sn₂₈ oxide", "family": "amorphous oxide semiconductors", "design": {"base": "In", "second": "Al", "second_percent": 37, "third": "Sn", "third_percent": 28, "fourth": null, "fourth_percent": 0}, "nominal_atomic_percent": {"Al": 14.02, "In": 13.26, "O": 62.12, "Sn": 10.61}, "method": "One cell of this glass, which learned potentials quenched from the melt and DFT then relaxed. One cell's values scatter about the glass's. Springs kept the hot anions from pairing. So fast a quench leaves more disorder than a real glass has, and the composition may really crystallise or unmix. VASP then calculated the cells in r²SCAN+rVV10 at one k-point, without spin. A cell counts as relaxed if no force is over 0.15 eV/Å. A learned potential proposes how the ions follow a strain or a field, and directions in which it slides are pinned. That can leave one cell's modulus a fifth too high. The moduli are Voigt's averages, an upper bound. Neighbours are counted within 1.32 times the cation's usual distance to its three nearest anions, and their means are over the cations. The mean bond length averages each kind of bond's median. The formation energy is from the elements' crystals and molecules, whose runs had their own cutoff and k-meshes, with no correction. The electrons' responses are plain r²SCAN's. The spectrum is of independent electrons on a finer mesh, with the empty bands raised by HSE06's shift. Tauc's line is fitted where α is 30,000 to 200,000 per cm, and no gap is given where it ends well below the cells' lowest transitions. The index is at 633 nm, from ε∞ in a finite field, with that spectrum's dispersion.", "check_against_measurements": {"summary": "Against measurements on dense films and bulk glasses of oxides and oxynitrides, this method's mean error, and its root-mean-square error in a change, were: density 1% low and 5% (45 cases); Young's modulus 18% low and 21% (29 cases); index 1% high and 3% (34 cases); dielectric constant κ 3% low and 37% (76 cases); Tauc gap 13% low and 23% (31 cases, and 1 with no value). Over amorphous materials of all sorts, they were 1% high and 2% for 50 bond lengths, and 1% high and 13% for 53 coordination numbers. No formation energy or thermal conductivity was compared.", "properties": {"density": {"bar": "met", "least_change_taken_as_resolved": "12%"}, "Young's modulus": {"bar": "missed, with an error in a change of 21% (23% among films), against a bar of 11% and 64% for predicting no change", "least_change_taken_as_resolved": "26%"}, "refractive index": {"bar": "missed, with an error in a change of 4.1% among films, against a bar of 3.5% and 19% for predicting no change", "least_change_taken_as_resolved": "7%"}, "dielectric constant κ": {"bar": "missed, with an error in a change of 37% (45% among films), against a bar of 15% and 90% for predicting no change", "least_change_taken_as_resolved": "57%"}, "mean bond length": {"bar": "missed, with an error in a change of 2.7% among films, against a bar of 2% and 22% for predicting no change", "least_change_taken_as_resolved": "4%"}, "mean coordination number": {"bar": "missed, with an error in a change of 13% (15% among films), against a bar of 10% and 69% for predicting no change", "least_change_taken_as_resolved": "17%"}}}, "atoms_in_the_cell": {"Al": 14, "In": 14, "O": 64, "Sn": 11}, "density_g_per_cm3": 5.742, "youngs_modulus_gpa": 121.219, "mean_coordination": 5.205, "mean_bond_length_angstrom": 2.015, "formation_energy_ev_per_atom": -2.241, "static_dielectric_constant": 14.464, "refractive_index": 1.962, "bulk_modulus_gpa": 105.267, "shear_modulus_gpa": 46.335, "electronic_dielectric_constant": 3.703, "hse06_gap_between_levels_at_gamma_ev": 2.95, "failures": [], "structure_from_the_learned_potential": {"cubic_cell_side_angstrom": 10.78, "positions_angstrom": {"Al": [[7.981, 0.806, 6.044], [7.392, 9.289, 4.093], [5.345, 5.153, 7.786], [2.822, 3.089, 8.504], [0.609, 6.663, 1.253], [2.441, 5.629, 9.256], [8.963, 2.964, 7.274], [4.47, 9.227, 2.735], [1.941, 0.588, 9.557], [10.148, 1.039, 3.827], [0.204, 5.691, 7.308], [9.96, 9.442, 5.96], [5.921, 7.077, 10.036], [2.964, 3.094, 2.731]], "In": [[1.883, 0.377, 1.982], [5.743, 1.242, 3.393], [7.904, 6.472, 1.838], [2.465, 8.589, 7.21], [0.254, 4.105, 3.636], [9.59, 0.534, 9.338], [7.115, 9.921, 0.589], [9.915, 9.232, 1.489], [2.776, 8.572, 10.531], [5.761, 4.203, 1.185], [8.576, 4.825, 9.483], [7.392, 3.942, 4.338], [0.968, 3.246, 0.209], [4.465, 1.182, 0.39]], "O": [[3.905, 1.648, 2.417], [2.863, 9.772, 3.326], [2.239, 6.39, 0.075], [1.456, 4.184, 9.145], [7.883, 2.999, 8.69], [5.745, 0.048, 9.786], [9.82, 4.401, 7.661], [10.434, 8.186, 4.662], [0.499, 4.863, 1.567], [1.697, 6.87, 2.741], [5.084, 6.014, 0.466], [1.634, 1.573, 7.991], [2.856, 3.669, 6.661], [6.984, 7.814, 0.498], [5.705, 2.68, 10.531], [4.321, 9.383, 6.764], [6.549, 5.758, 8.945], [3.665, 4.219, 1.614], [9.552, 2.397, 2.863], [8.108, 1.003, 0.119], [5.441, 10.477, 1.887], [9.766, 3.174, 10.475], [0.775, 5.316, 5.67], [0.935, 8.47, 0.784], [8.137, 2.597, 5.733], [0.471, 2.054, 4.79], [5.404, 3.019, 4.501], [9.402, 1.283, 7.434], [0.473, 0.808, 10.525], [7.839, 4.617, 0.739], [7.054, 8.323, 8.636], [2.777, 2.179, 10.137], [9.726, 6.954, 7.025], [4.0, 6.165, 3.777], [4.563, 8.094, 9.378], [9.047, 9.454, 10.317], [9.801, 7.177, 1.866], [2.907, 10.616, 0.292], [1.106, 9.911, 5.871], [6.419, 5.334, 2.994], [1.664, 6.623, 8.005], [6.876, 0.178, 4.7], [2.472, 7.518, 5.45], [2.085, 9.709, 8.871], [9.398, 0.144, 5.122], [3.367, 1.17, 5.25], [1.456, 2.396, 2.101], [9.231, 5.082, 4.079], [9.688, 6.539, 9.752], [7.669, 7.467, 3.686], [4.621, 5.953, 6.295], [3.959, 8.144, 1.5], [5.567, 8.642, 3.99], [8.21, 8.779, 5.688], [7.18, 5.768, 5.699], [6.897, 2.687, 2.365], [8.152, 9.842, 2.494], [2.358, 4.059, 4.02], [9.932, 9.548, 7.767], [0.183, 10.488, 2.919], [6.751, 0.504, 7.394], [3.903, 4.771, 8.791], [5.857, 3.555, 7.22], [4.24, 1.805, 8.065]], "Sn": [[8.534, 2.638, 1.153], [1.586, 1.092, 6.09], [4.448, 2.555, 6.157], [9.041, 8.088, 8.734], [8.91, 6.809, 5.174], [1.504, 8.456, 4.006], [5.603, 9.585, 8.161], [5.768, 6.654, 4.542], [6.182, 2.015, 8.697], [3.509, 6.222, 1.79], [2.775, 5.458, 5.434]]}}, "structure_relaxed_by_dft": {"cubic_cell_side_angstrom": 10.766, "positions_angstrom": {"Al": [[7.969, 0.8, 6.038], [7.373, 9.283, 4.089], [5.337, 5.147, 7.781], [2.813, 3.095, 8.493], [0.622, 6.663, 1.274], [2.434, 5.635, 9.244], [8.965, 2.95, 7.27], [4.444, 9.234, 2.733], [1.956, 0.583, 9.528], [10.132, 1.052, 3.83], [0.211, 5.681, 7.3], [9.95, 9.435, 5.952], [5.921, 7.065, 10.02], [2.946, 3.071, 2.719]], "In": [[1.772, 0.325, 1.845], [5.725, 1.237, 3.4], [7.894, 6.455, 1.841], [2.465, 8.582, 7.173], [0.253, 4.103, 3.636], [9.588, 0.541, 9.347], [7.089, 9.906, 0.588], [9.876, 9.217, 1.494], [2.779, 8.558, 10.507], [5.744, 4.194, 1.194], [8.582, 4.81, 9.479], [7.384, 3.935, 4.339], [0.989, 3.275, 0.22], [4.468, 1.197, 0.406]], "O": [[3.931, 1.668, 2.411], [2.828, 9.791, 3.276], [2.211, 6.397, 0.078], [1.447, 4.195, 9.121], [7.882, 2.986, 8.686], [5.742, 0.051, 9.774], [9.819, 4.389, 7.653], [10.416, 8.177, 4.654], [0.503, 4.862, 1.574], [1.697, 6.846, 2.76], [5.075, 6.004, 0.464], [1.622, 1.577, 7.989], [2.857, 3.665, 6.653], [6.98, 7.796, 0.497], [5.699, 2.694, 10.513], [4.337, 9.359, 6.735], [6.549, 5.747, 8.935], [3.629, 4.212, 1.596], [9.533, 2.409, 2.87], [8.101, 0.994, 0.133], [5.435, 10.461, 1.887], [9.778, 3.134, 10.46], [0.777, 5.315, 5.655], [0.969, 8.517, 0.862], [8.13, 2.592, 5.736], [0.455, 2.075, 4.797], [5.406, 3.022, 4.508], [9.412, 1.272, 7.433], [0.501, 0.74, 10.551], [7.839, 4.6, 0.736], [7.043, 8.304, 8.624], [2.76, 2.191, 10.128], [9.711, 6.933, 7.02], [4.005, 6.13, 3.772], [4.564, 8.082, 9.363], [9.035, 9.436, 10.302], [9.788, 7.167, 1.847], [2.95, 10.596, 0.244], [1.102, 9.906, 5.845], [6.406, 5.324, 2.992], [1.666, 6.622, 7.985], [6.859, 0.178, 4.706], [2.471, 7.518, 5.417], [2.086, 9.69, 8.836], [9.383, 0.149, 5.117], [3.36, 1.157, 5.253], [1.448, 2.361, 2.09], [9.217, 5.081, 4.061], [9.696, 6.528, 9.742], [7.656, 7.469, 3.68], [4.613, 5.943, 6.293], [3.958, 8.13, 1.503], [5.543, 8.637, 3.987], [8.195, 8.776, 5.687], [7.171, 5.764, 5.696], [6.884, 2.673, 2.363], [8.121, 9.835, 2.495], [2.356, 4.035, 4.016], [9.937, 9.527, 7.754], [0.148, 10.476, 2.929], [6.75, 0.503, 7.388], [3.895, 4.768, 8.787], [5.85, 3.548, 7.223], [4.228, 1.794, 8.066]], "Sn": [[8.524, 2.635, 1.155], [1.572, 1.101, 6.082], [4.447, 2.543, 6.154], [9.032, 8.073, 8.72], [8.902, 6.802, 5.164], [1.493, 8.471, 3.98], [5.6, 9.577, 8.148], [5.76, 6.652, 4.541], [6.177, 2.012, 8.691], [3.506, 6.212, 1.793], [2.773, 5.457, 5.411]]}}, "run_times": ["melt and quench on the learned potential PET-MAD-S 1.6 (with VASP's single points, to correct its pressure), 6 runs (100 to 103 atoms): 2,999 to 4,299 s each on 16 vCPUs (AMD EPYC).", "r²SCAN+rVV10 relaxation in VASP, 6 runs (100 to 103 atoms): 355 to 1,814 s each on 16 vCPUs (AMD EPYC, Intel Xeon).", "r²SCAN response to a field in VASP, 4 runs (100 to 103 atoms): 1,667 to 3,076 s each on 16 vCPUs (AMD EPYC, Intel Xeon).", "r²SCAN+rVV10 force constants in VASP, 4 runs (100 to 103 atoms): 747 to 1,162 s each on 16 vCPUs (AMD EPYC, Intel Xeon).", "r²SCAN+rVV10 elastic constants in VASP, 6 runs (100 to 103 atoms): 1,037 to 1,899 s each on 16 vCPUs (AMD EPYC, Intel Xeon).", "HSE06 levels in VASP, 4 runs (100 to 103 atoms): 103 to 267 s each on 16 vCPUs (AMD EPYC, Intel Xeon).", "r²SCAN optical spectrum in VASP, 4 runs (100 to 103 atoms): 827 to 1,879 s each on 16 vCPUs (AMD EPYC, Intel Xeon)."]}